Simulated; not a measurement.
{"formula": "MnAsSe", "space_group": "Pmn2_1", "property": "altermagnetism and spin splitting", "method": {"name": "r²SCAN", "program": "dft", "known_error": "Its classing of a given order agreed with a second analysis for all 137 antiferromagnets in our tests, so it is as sure as the calculated order and structure."}, "notes": ["These values belong to the calculated collinear order, which may well not be the real one, and another order would have others.", "The remaining notes are on the crystal's structure and ground state.", "r²SCAN can give a metal moments that are too large, or that the real one lacks, and can choose the wrong order.", "r²SCAN's large moments on Mn made several metals' volumes over 5% too large in our tests."], "caution": "The crystal's structure or ground state is in some doubt; see the notes after the results.", "structure": {"cell": {"a": 3.822, "b": 5.132, "c": 6.274}, "sites": [["Mn", "2a", 0, 0.2527, 0], ["As", "2a", 0, 0.4442, 0.3793], ["Se", "2a", 0, 0.0663, 0.614]], "relaxed_in": "r²SCAN", "starting_structure": "a calculated one from the Alexandria database"}, "values": {"is_altermagnet": false, "largest_spin_moment_within_a_sphere_μB": 3.86, "best_other_order_less_best_altermagnet_meV_per_magnetic_atom": -157}, "ground_state": {"method": "r²SCAN", "program": "dft", "energy_above_hull_meV_per_atom": 168, "magnetic_order": "antiferromagnetic"}, "notes_on_the_results": {"notes": ["In the calculated order, spins are parallel out to 4.47 Å, and opposed in all of the Mn–Mn pairs at 4.50 Å and in all at 5.13 Å. The real crystal's pattern can be another.", "It isn't an altermagnet, since a translation takes one spin's atoms to the other's, which makes the two spins' bands the same at every k-point. Of the orders that were searched, the best altermagnet lies 157 meV per Mn higher. That compares the best order of each sort on the structure and k-points of the search's rougher runs, and so leaves out what each gains by relaxing.", "The remaining notes are on the crystal's structure and ground state.", "The crystal's relaxation moved far from the starting structure."]}}